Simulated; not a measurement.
{"formula": "BiMgInCl6", "space_group": "P-31c", "property": "refractive index and optical absorption", "method": {"name": "r²SCAN+rVV10 by independent particles, moved to HSE06's gap, without excitons, local fields, phonons or spin–orbit coupling", "program": "dft", "known_error": "In our tests on 54 crystals with direct gaps over 1.2 eV, it missed the refractive index measured below the gap by 3% on average, while Abbe numbers were about a quarter too high, and absorption near the edge was often only half the measured."}, "notes": ["The onsets share the error of HSE06's gap. In our tests on 56 compounds of Tl, Pb or Bi, HSE06 without spin–orbit coupling missed the measured gap by 0.5 eV on average, and was usually too wide.", "The remaining notes are on the crystal's structure and ground state.", "Without spin–orbit coupling, the gap in r²SCAN+rVV10 of a compound of Pb, Bi or Po can be far wider than the real one, as it is in PbTe and Bi₂Te₃.", "With spin–orbit coupling a gap in r²SCAN+rVV10 is usually too narrow, so it needn't be nearer the real one than the gap without."], "caution": "Some of these results are doubtful; see the notes after them.", "values": {"refractive_index_at_long_wavelengths": 1.96, "electronic_permittivity": 3.85, "refractive_index_at_589_nm": 2.04, "refractive_index_at_589_nm_by_polarisation": {"across c": 2.05, "along c": 2.03}, "birefringence_at_long_wavelengths": 0.023, "birefringence_at_589_nm": 0.022, "abbe_number": 16, "onset_of_direct_absorption_at_1_per_μm_eV": 3.72, "onset_above_band_gap_eV": 0.13, "onset_of_direct_absorption_at_10_per_μm_eV": 3.94, "direct_absorption_at_589_nm_per_μm": 0, "efficiency_of_an_ideal_solar_cell_0.5_μm_thick_by_direct_absorption_percent": 0.5}, "structure": {"cell": {"a": 6.814, "c": 13.266}, "sites": [["Bi", "2c", "1/3", "2/3", 0.25], ["Mg", "2d", "2/3", "1/3", 0.25], ["In", "2b", 0, 0, 0], ["Cl", "12i", 0.0231, 0.3834, 0.638]], "relaxed_in": "r²SCAN+rVV10", "starting_structure": "a calculated one from the Alexandria database"}, "ground_state": {"method": "r²SCAN+rVV10", "program": "dft", "energy_above_hull_meV_per_atom": 84, "magnetic_order": "none"}, "notes_on_the_results": {"notes": ["Every transition is moved up by 0.49 eV, which makes the least direct gap 3.69 eV, as in HSE06. The band gap in HSE06 is 3.59 eV, and without phonons nothing is absorbed between the two.", "The transition across r²SCAN+rVV10's least direct gap, at Γ, is allowed: its Kane energy 2|p|²/m is 1.28 eV, as a mean over polarisations (0.00 across c and 3.8 along c).", "The polarisations' onsets lie close together: their spread, from where one reaches 1 per μm to where all do, is 0.08 eV.", "Up to 11 eV, the mean ε₂, smoothed by 0.1 eV, has peaks of 2.9 at 4.2 eV, 7.0 at 5.7 eV, 3.1 at 7.8 eV and 1.9 at 9.1 eV.", "Spin–orbit coupling, which is left out, narrows the least direct gap by 1.06 eV, and may move the onsets by as much. The Abbe number would be lower, with the edge so near to blue light. A solar cell's efficiency could be far from this one."]}, "run_times": {"this_property": ["HSE06 single point with band energies (18 atoms, 12 k-points, bands at 5 k-points): 36 s on 16 vCPUs (Intel Xeon).", "r²SCAN+rVV10 single point with independent-particle optics (18 atoms, 48 k-points, 174 bands, k·p interpolation between the k-points): 74 s on 4 vCPUs (Intel Xeon).", "r²SCAN+rVV10 single point with independent-particle optics (18 atoms, 48 k-points, 1 k-point for the optics, 40 empty bands): 43 s on 4 vCPUs (Intel Xeon).", "Together these used 17 vCPU-minutes."]}}